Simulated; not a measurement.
{"material": "NbAl₃ on AlGaAs₂(110)", "family": "metallic compounds on III–V and II–VI semiconductors", "design": {"semiconductor": "AlGaAs2", "face": "(110)", "contact": "NbAl3"}, "name": "NbAl₃ on AlGaAs₂(110)", "semiconductor": "AlGaAs2", "semiconductor_face": "(110)", "contact": "NbAl3", "contact_structure": "D0₂₂", "contact_space_group": "I4/mmm", "spin": "none, so any magnetic order is left out", "terminating_element": null, "segregated_element": null, "method": "Periodic cells of alternating semiconductor and contact, each with two interfaces and its own orientation of the contact, which takes the strain. The learned potential PET-MAD chose each cell's endings and arrangement. Our DFT code then relaxed all but the semiconductor's middle in r²SCAN (PAW, 480 eV). A barrier joins r²SCAN's Fermi level to the bulk's HSE06 band edges through the electrostatic potential in that middle, with spin–orbit coupling in the valence edge. It and the interface energy are means of the cell's two interfaces. The interface energy is against the bulk semiconductor and the strained contact, whose strain energy is the learned potential's, at the chemical potentials given, and against the pure element for any added atoms. A relaxation has settled once its forces are under 0.12 eV/Å and the next step promises under 0.03 eV, or once they are under 0.35 eV/Å and two steps have gained under 0.03 eV.", "check_against_measurements": {"summary": "This method failed its comparison with measurements on such contacts. Against 47 published barriers of cleanly laid contacts on III–V crystals, nearly all pure metals and two on an antimony-covered face, it was 0.30 eV off (root mean square), and 0.19 eV too low on average. The difference between two contacts on one crystal was 0.22 eV off, which is worse than the 0.17 eV of predicting none, though the difference between two semiconductors under one metal did beat that. These compounds, the ordered alloys and interface energies are unchecked. So these values are this method's, and aren't known to be a real contact's.", "properties": {}}, "notes": ["arsenic's chemical potential is against its layers as r²SCAN relaxed them, which lie much further apart than in grey arsenic", "every interface is clean and at 0 K; the search lets the outer 3 to 4 Å of each crystal mix, which for a reactive metal can take up most or all of the contact, as that may be only 11 Å thick", "the search is short and can miss the lowest arrangement, and the barriers have no image lowering or band bending", "the k-mesh is shifted to leave out the zone's centre, so states at a band's very edge aren't sampled; a negative barrier means that the Fermi level lies in the band, and its size is rough", "VASP supplied the band edges' small steps from the k-mesh to the true extrema, and the spin–orbit shift", "AlGaAs₂ is an ordered crystal, which stands for the alloy with equal parts", "a parent compound's calculated gap is 0.2 to 0.4 eV too narrow, so this crystal's is probably narrower than the real alloy's"], "electron_barrier_eV": 0.87, "hole_barrier_eV": 0.86, "hse06_band_gap_eV": 1.74, "interface_energy_J_per_m2": 1.32, "values_are": "means over the cells", "cells_without_a_result": 0, "barrier_standard_error_eV": 0.17, "barrier_standard_error_is": "from these cells' scatter", "chemical_potentials_against_the_elements_eV": {"Al": -0.32, "Ga": -0.91, "As": -0.45, "Nb": -0.96}, "cells": [{"contact_face": "(001)", "contact_strains_percent": [4.5, -1.3], "area_angstrom2": 91.0, "formula": "Al91As55Ga24Nb18", "electron_barrier_eV": 0.91, "hole_barrier_eV": 0.83, "interface_energy_J_per_m2": 1.33, "k_mesh": [6, 2, 1], "largest_force_eV_per_angstrom": 0.025, "relaxation_settled": true, "thickest_mixed_layer_angstrom": 0.0, "contact_atoms": 81, "contact_atoms_over_3.6_angstrom_from_the_semiconductors": 48, "structure_from_the_learned_potential": {"lattice_angstrom": [[0.0, 5.667, 0.0], [-16.059, 0.0, 0.0], [-7.83, 2.723, 41.522]], "species": ["Al", "Al", "Al", "Al", "Nb", "Nb", "Nb", "Al", "Nb", "Al", "Nb", "Nb", "As", "As", "Al", "Al", "Al", "Al", "Al", "Al", "Al", "Al", "Al", "Al", "Al", "Al", "Al", "Al", "As", "As", "As", "As", "As", "As", "As", "As", "Ga", "Ga", "Ga", "Ga", "Al", "Al", "Al", "Al", "As", "As", "As", "As", "Ga", "As", "Ga", "As", "Ga", "As", "Ga", "As", "Al", "Al", "Al", "Al", "As", "As", "As", "As", "Ga", "As", "Ga", "As", "Ga", "As", "Ga", "As", "Al", "Al", "Al", "Al", "As", "As", "As", "As", "Ga", "As", "Ga", "As", "Ga", "As", "Ga", "As", "Al", "Al", "Al", "Al", "As", "As", "As", "As", "Ga", "As", "Ga", "As", "Ga", "As", "Ga", "As", "As", "As", "As", "As", "Al", "Al", "Al", "Al", "Ga", "Ga", "Ga", "Ga", "As", "As", "As", "As", "As", "As", "As", "Al", "Al", "Al", "Al", "As", "Al", "Al", "Al", "Al", "Al", "Al", "Al", "Al", "Al", "Al", "Al", "As", "Nb", "Nb", "Nb", "Nb", "Al", "Al", "Nb", "Al", "Al", "Nb", "Al", "Al", "Al", "Al", "Al", "Al", "Al", "Al", "Al", "Al", "Al", "Al", "Al", "Al", "Nb", "Nb", "Nb", "Nb", "Nb", "Nb", "Al", "Al", "Al", "Al", "Al", "Al", "Al", "Al", "Al", "Al", "Al", "Al", "Al", "Al", "Al", "Al", "Al", "Al"], "cartesian_positions_angstrom": [[-11.37, 0.612, -16.609], [-0.663, 0.608, -16.628], [-3.336, 3.468, -16.574], [-8.695, 3.471, -16.555], [-3.37, 0.676, -16.539], [-8.654, 0.678, -16.522], [-0.638, 3.408, -16.527], [-6.012, 0.672, -16.512], [-11.394, 3.412, -16.512], [-14.047, 3.399, -16.474], [-14.046, 0.538, -16.463], [-6.012, 3.499, -16.449], [-1.995, 4.876, -14.678], [-10.037, 4.882, -14.659], [-12.732, 2.044, -14.431], [-15.358, 2.041, -14.438], [-1.96, 1.884, -14.432], [-10.067, 1.885, -14.418], [-7.333, 2.037, -14.428], [-4.685, 2.036, -14.433], [-4.602, 4.894, -14.413], [-7.417, 4.896, -14.404], [-15.494, 4.925, -14.394], [-12.602, 4.928, -14.386], [-10.002, 2.904, -12.063], [-2.033, 2.904, -12.072], [-14.052, 2.685, -12.044], [-6.017, 2.68, -12.017], [-12.137, 4.221, -12.022], [-15.96, 4.225, -12.026], [-7.914, 4.258, -12.012], [-4.121, 4.26, -12.019], [-10.03, 1.43, -10.078], [-2.006, 1.432, -10.083], [-14.048, 1.389, -9.999], [-6.016, 1.406, -9.967], [-12.043, 5.679, -10.042], [-16.055, 5.68, -10.044], [-4.023, 5.691, -10.021], [-8.011, 5.693, -10.02], [-10.04, 2.814, -8.04], [-2.002, 2.813, -8.041], [-14.051, 2.85, -8.023], [-6.02, 2.864, -8.003], [-12.031, 4.242, -8.038], [-0.011, 4.242, -8.039], [-3.996, 4.241, -8.033], [-8.044, 4.241, -8.033], [-12.044, 0.0, -6.022], [-14.051, 1.422, -6.022], [-8.029, 0.0, -6.022], [-10.037, 1.422, -6.022], [-4.015, 0.0, -6.022], [-6.022, 1.422, -6.022], [0.0, 0.0, -6.022], [-2.007, 1.422, -6.022], [-14.051, 2.833, -4.015], [-10.037, 2.833, -4.015], [-6.022, 2.833, -4.015], [-2.007, 2.833, -4.015], [-12.044, 4.245, -4.015], [-8.029, 4.245, -4.015], [-4.015, 4.245, -4.015], [0.0, 4.245, -4.015], [-12.044, 0.0, -2.007], [-14.051, 1.422, -2.007], [-8.029, 0.0, -2.007], [-10.037, 1.422, -2.007], [-4.015, 0.0, -2.007], [-6.022, 1.422, -2.007], [0.0, 0.0, -2.007], [-2.007, 1.422, -2.007], [-14.051, 2.833, 0.0], [-10.037, 2.833, 0.0], [-6.022, 2.833, 0.0], [-2.007, 2.833, 0.0], [-12.044, 4.245, 0.0], [-8.029, 4.245, 0.0], [-4.015, 4.245, 0.0], [0.0, 4.245, 0.0], [-12.044, 0.0, 2.007], [-14.051, 1.422, 2.007], [-8.029, 0.0, 2.007], [-10.037, 1.422, 2.007], [-4.015, 0.0, 2.007], [-6.022, 1.422, 2.007], [0.0, 0.0, 2.007], [-2.007, 1.422, 2.007], [-14.051, 2.833, 4.015], [-10.037, 2.833, 4.015], [-6.022, 2.833, 4.015], [-2.007, 2.833, 4.015], [-12.044, 4.245, 4.015], [-8.029, 4.245, 4.015], [-4.015, 4.245, 4.015], [0.0, 4.245, 4.015], [-12.044, 0.0, 6.022], [-14.051, 1.422, 6.022], [-8.029, 0.0, 6.022], [-10.037, 1.422, 6.022], [-4.015, 0.0, 6.022], [-6.022, 1.422, 6.022], [0.0, 0.0, 6.022], [-2.007, 1.422, 6.022], [-12.04, 4.228, 8.019], [-0.015, 4.24, 8.038], [-4.011, 4.247, 8.049], [-8.035, 4.253, 8.061], [-10.031, 2.842, 8.002], [-6.026, 2.854, 8.013], [-14.064, 2.844, 8.016], [-2.012, 2.811, 8.048], [-12.042, 5.676, 9.993], [-4.039, 5.701, 10.045], [-16.042, 5.662, 10.051], [-8.038, 5.702, 10.062], [-14.033, 1.382, 9.988], [-6.051, 1.428, 10.012], [-10.044, 1.424, 10.001], [-2.002, 1.412, 10.087], [-15.912, 4.17, 11.998], [-12.071, 4.254, 11.997], [-4.129, 4.216, 12.014], [-10.075, 2.771, 12.028], [-13.971, 2.668, 12.042], [-2.026, 2.868, 12.083], [-6.094, 2.703, 12.079], [-8.087, 4.326, 12.132], [-15.314, 4.816, 14.353], [-12.486, 4.81, 14.393], [-4.412, 4.835, 14.411], [-12.532, 1.938, 14.368], [-1.765, 1.787, 14.404], [-9.843, 1.809, 14.381], [-4.464, 1.963, 14.428], [-15.172, 1.937, 14.412], [-9.798, 4.707, 14.416], [-7.103, 1.887, 14.414], [-7.105, 4.787, 14.452], [-1.817, 4.784, 14.642], [-13.87, 0.446, 16.419], [-11.165, 3.372, 16.418], [-5.771, 3.388, 16.447], [-8.486, 0.46, 16.43], [-13.845, 3.3, 16.439], [-8.472, 3.309, 16.45], [-0.442, 3.319, 16.488], [-11.18, 0.529, 16.451], [-5.819, 0.56, 16.509], [-3.173, 0.573, 16.522], [-3.122, 3.367, 16.559], [-0.474, 0.514, 16.595], [-7.153, 1.926, 18.608], [-4.477, 4.784, 18.637], [-12.504, 1.925, 18.586], [-9.828, 4.756, 18.593], [-1.8, 1.942, 18.652], [-15.173, 4.739, 18.62], [-7.151, 4.746, 18.609], [-4.48, 1.942, 18.649], [-12.507, 4.762, 18.59], [-9.828, 1.924, 18.588], [-1.8, 4.771, 18.656], [-15.17, 1.928, 18.633], [-11.169, 0.521, 20.714], [-8.489, 3.324, 20.719], [-0.455, 0.518, 20.749], [-13.836, 3.346, 20.732], [-5.82, 0.501, 20.74], [-3.137, 3.345, 20.757], [-8.495, 0.498, 20.708], [-5.817, 3.335, 20.748], [-13.841, 0.517, 20.736], [-11.167, 3.351, 20.704], [-3.141, 0.514, 20.755], [-0.457, 3.352, 20.75], [-9.833, 1.925, 22.826], [-7.148, 4.746, 22.842], [-15.173, 1.953, 22.869], [-12.505, 4.775, 22.84], [-4.485, 1.897, 22.873], [-1.796, 4.769, 22.856], [-9.831, 4.762, 22.829], [-7.148, 1.889, 22.858], [-15.173, 4.779, 22.855], [-12.506, 1.954, 22.856], [-4.485, 4.749, 22.857], [-1.794, 1.931, 22.853]]}, "structure_relaxed_in_r2scan": {"lattice_angstrom": [[0.0, 5.667, 0.0], [-16.059, 0.0, 0.0], [-7.844, 2.776, 41.534]], "species": ["Al", "Al", "Al", "Al", "Nb", "Nb", "Nb", "Al", "Nb", "Al", "Nb", "Nb", "As", "As", "Al", "Al", "Al", "Al", "Al", "Al", "Al", "Al", "Al", "Al", "Al", "Al", "Al", "Al", "As", "As", "As", "As", "As", "As", "As", "As", "Ga", "Ga", "Ga", "Ga", "Al", "Al", "Al", "Al", "As", "As", "As", "As", "Ga", "As", "Ga", "As", "Ga", "As", "Ga", "As", "Al", "Al", "Al", "Al", "As", "As", "As", "As", "Ga", "As", "Ga", "As", "Ga", "As", "Ga", "As", "Al", "Al", "Al", "Al", "As", "As", "As", "As", "Ga", "As", "Ga", "As", "Ga", "As", "Ga", "As", "Al", "Al", "Al", "Al", "As", "As", "As", "As", "Ga", "As", "Ga", "As", "Ga", "As", "Ga", "As", "As", "As", "As", "As", "Al", "Al", "Al", "Al", "Ga", "Ga", "Ga", "Ga", "As", "As", "As", "As", "As", "As", "As", "Al", "Al", "Al", "Al", "As", "Al", "Al", "Al", "Al", "Al", "Al", "Al", "Al", "Al", "Al", "Al", "As", "Nb", "Nb", "Nb", "Nb", "Al", "Al", "Nb", "Al", "Al", "Nb", "Al", "Al", "Al", "Al", "Al", "Al", "Al", "Al", "Al", "Al", "Al", "Al", "Al", "Al", "Nb", "Nb", "Nb", "Nb", "Nb", "Nb", "Al", "Al", "Al", "Al", "Al", "Al", "Al", "Al", "Al", "Al", "Al", "Al", "Al", "Al", "Al", "Al", "Al", "Al"], "cartesian_positions_angstrom": [[-11.374, 0.555, -16.596], [-0.661, 0.55, -16.609], [-3.341, 3.409, -16.528], [-8.689, 3.408, -16.513], [-3.369, 0.614, -16.52], [-8.663, 0.612, -16.509], [-0.629, 3.35, -16.517], [-6.015, 0.608, -16.449], [-11.407, 3.357, -16.507], [-14.047, 3.358, -16.423], [-14.048, 0.516, -16.472], [-6.014, 3.424, -16.467], [-1.993, 4.792, -14.623], [-10.041, 4.795, -14.613], [-12.726, 1.975, -14.414], [-15.369, 1.973, -14.418], [-1.964, 1.818, -14.4], [-10.068, 1.821, -14.39], [-7.32, 1.99, -14.402], [-4.705, 1.993, -14.409], [-4.665, 4.89, -14.391], [-7.365, 4.887, -14.385], [-15.479, 4.873, -14.384], [-12.618, 4.876, -14.381], [-10.006, 2.903, -12.068], [-2.035, 2.897, -12.075], [-14.049, 2.703, -12.016], [-6.024, 2.72, -11.994], [-12.131, 4.218, -11.998], [-15.97, 4.214, -12.002], [-7.932, 4.274, -12.008], [-4.109, 4.268, -12.014], [-10.033, 1.436, -10.074], [-2.01, 1.432, -10.078], [-14.051, 1.379, -9.983], [-6.02, 1.428, -9.952], [-12.043, 5.68, -10.025], [-16.058, 5.677, -10.028], [-4.039, 5.703, -10.017], [-8.004, 5.707, -10.013], [-10.036, 2.818, -8.04], [-2.008, 2.816, -8.043], [-14.051, 2.85, -8.024], [-6.021, 2.879, -7.996], [-12.031, 4.242, -8.029], [-0.013, 4.241, -8.03], [-3.998, 4.254, -8.03], [-8.045, 4.254, -8.029], [-12.044, 0.0, -6.022], [-14.051, 1.422, -6.022], [-8.029, 0.0, -6.022], [-10.037, 1.422, -6.022], [-4.015, 0.0, -6.022], [-6.022, 1.422, -6.022], [0.0, 0.0, -6.022], [-2.007, 1.422, -6.022], [-14.051, 2.833, -4.015], [-10.037, 2.833, -4.015], [-6.022, 2.833, -4.015], [-2.007, 2.833, -4.015], [-12.044, 4.245, -4.015], [-8.029, 4.245, -4.015], [-4.015, 4.245, -4.015], [0.0, 4.245, -4.015], [-12.044, 0.0, -2.007], [-14.051, 1.422, -2.007], [-8.029, 0.0, -2.007], [-10.037, 1.422, -2.007], [-4.015, 0.0, -2.007], [-6.022, 1.422, -2.007], [0.0, 0.0, -2.007], [-2.007, 1.422, -2.007], [-14.051, 2.833, 0.0], [-10.037, 2.833, 0.0], [-6.022, 2.833, 0.0], [-2.007, 2.833, 0.0], [-12.044, 4.245, 0.0], [-8.029, 4.245, 0.0], [-4.015, 4.245, 0.0], [0.0, 4.245, 0.0], [-12.044, 0.0, 2.007], [-14.051, 1.422, 2.007], [-8.029, 0.0, 2.007], [-10.037, 1.422, 2.007], [-4.015, 0.0, 2.007], [-6.022, 1.422, 2.007], [0.0, 0.0, 2.007], [-2.007, 1.422, 2.007], [-14.051, 2.833, 4.015], [-10.037, 2.833, 4.015], [-6.022, 2.833, 4.015], [-2.007, 2.833, 4.015], [-12.044, 4.245, 4.015], [-8.029, 4.245, 4.015], [-4.015, 4.245, 4.015], [0.0, 4.245, 4.015], [-12.044, 0.0, 6.022], [-14.051, 1.422, 6.022], [-8.029, 0.0, 6.022], [-10.037, 1.422, 6.022], [-4.015, 0.0, 6.022], [-6.022, 1.422, 6.022], [0.0, 0.0, 6.022], [-2.007, 1.422, 6.022], [-12.028, 4.233, 8.013], [-0.004, 4.236, 8.032], [-3.996, 4.262, 8.048], [-8.025, 4.259, 8.044], [-10.022, 2.845, 8.005], [-6.01, 2.868, 8.007], [-14.047, 2.84, 8.023], [-2.005, 2.809, 8.054], [-12.021, 5.662, 9.998], [-4.038, 5.698, 10.057], [-16.022, 5.658, 10.038], [-8.01, 5.733, 10.02], [-14.014, 1.37, 9.982], [-6.027, 1.457, 10.003], [-10.031, 1.435, 10.003], [-1.988, 1.407, 10.088], [-15.888, 4.171, 11.987], [-12.022, 4.217, 11.991], [-4.11, 4.201, 12.028], [-9.992, 2.774, 12.039], [-13.947, 2.677, 12.028], [-1.983, 2.866, 12.086], [-6.127, 2.736, 12.073], [-8.078, 4.4, 12.112], [-15.321, 4.799, 14.37], [-12.493, 4.797, 14.38], [-4.478, 4.868, 14.403], [-12.556, 1.896, 14.388], [-1.78, 1.749, 14.381], [-9.872, 1.826, 14.397], [-4.499, 1.974, 14.447], [-15.194, 1.913, 14.411], [-9.804, 4.704, 14.439], [-7.124, 1.909, 14.405], [-7.123, 4.835, 14.437], [-1.83, 4.745, 14.602], [-13.886, 0.449, 16.444], [-11.18, 3.33, 16.44], [-5.793, 3.38, 16.47], [-8.521, 0.52, 16.464], [-13.855, 3.289, 16.404], [-8.486, 3.345, 16.42], [-0.436, 3.288, 16.49], [-11.199, 0.499, 16.467], [-5.842, 0.565, 16.475], [-3.201, 0.568, 16.51], [-3.138, 3.361, 16.534], [-0.494, 0.486, 16.592], [-7.17, 1.932, 18.611], [-4.498, 4.779, 18.632], [-12.528, 1.908, 18.602], [-9.848, 4.76, 18.6], [-1.819, 1.933, 18.634], [-15.19, 4.72, 18.621], [-7.171, 4.753, 18.611], [-4.496, 1.935, 18.645], [-12.529, 4.744, 18.599], [-9.847, 1.924, 18.606], [-1.818, 4.759, 18.633], [-15.193, 1.911, 18.634], [-11.187, 0.511, 20.742], [-8.51, 3.333, 20.739], [-0.48, 0.504, 20.764], [-13.857, 3.334, 20.75], [-5.837, 0.5, 20.75], [-3.151, 3.346, 20.763], [-8.511, 0.502, 20.737], [-5.831, 3.333, 20.752], [-13.862, 0.501, 20.752], [-11.186, 3.342, 20.731], [-3.159, 0.509, 20.76], [-0.474, 3.339, 20.76], [-9.848, 1.922, 22.866], [-7.164, 4.742, 22.869], [-15.191, 1.936, 22.895], [-12.528, 4.764, 22.874], [-4.505, 1.899, 22.893], [-1.813, 4.766, 22.885], [-9.849, 4.761, 22.87], [-7.161, 1.892, 22.885], [-15.193, 4.766, 22.884], [-12.528, 1.939, 22.885], [-4.501, 4.745, 22.879], [-1.815, 1.925, 22.881]]}}, {"contact_face": "(001)", "contact_strains_percent": [4.7, -1.5], "area_angstrom2": 91.0, "formula": "Al94As52Ga24Nb18", "electron_barrier_eV": 0.56, "hole_barrier_eV": 1.18, "interface_energy_J_per_m2": 1.54, "k_mesh": [4, 2, 1], "largest_force_eV_per_angstrom": 0.055, "relaxation_settled": true, "thickest_mixed_layer_angstrom": 0.0, "contact_atoms": 84, "contact_atoms_over_3.6_angstrom_from_the_semiconductors": 60, "structure_from_the_learned_potential": {"lattice_angstrom": [[8.029, 0.0, 0.0], [0.0, 11.333, 0.0], [4.002, 1.856, 41.367]], "species": ["Al", "Al", "Al", "Al", "Al", "Al", "Nb", "Nb", "Nb", "Nb", "Nb", "Nb", "Al", "Al", "Al", "Al", "Al", "Al", "Al", "Al", "Al", "Al", "Al", "Al", "Al", "Al", "As", "As", "Al", "Al", "As", "As", "As", "As", "As", "As", "Ga", "Ga", "Ga", "Ga", "Al", "Al", "Al", "Al", "As", "As", "As", "As", "Ga", "As", "Ga", "As", "Ga", "As", "Ga", "As", "Al", "Al", "Al", "Al", "As", "As", "As", "As", "Ga", "As", "Ga", "As", "Ga", "As", "Ga", "As", "Al", "Al", "Al", "Al", "As", "As", "As", "As", "Ga", "As", "Ga", "As", "Ga", "As", "Ga", "As", "Al", "Al", "Al", "Al", "As", "As", "As", "As", "Ga", "As", "Ga", "As", "Ga", "As", "Ga", "As", "As", "As", "As", "As", "Al", "Al", "Al", "Al", "Ga", "Ga", "Ga", "Ga", "As", "As", "As", "As", "As", "As", "Al", "Al", "As", "As", "Al", "Al", "Al", "Al", "Al", "Al", "Al", "Al", "Al", "Al", "Al", "Al", "Al", "Al", "Nb", "Nb", "Nb", "Nb", "Nb", "Nb", "Al", "Al", "Al", "Al", "Al", "Al", "Al", "Al", "Al", "Al", "Al", "Al", "Al", "Al", "Al", "Al", "Al", "Al", "Al", "Al", "Al", "Al", "Al", "Al", "Nb", "Nb", "Nb", "Nb", "Nb", "Nb", "Al", "Al", "Al", "Al", "Al", "Al", "Al", "Al", "Al", "Al", "Al", "Al"], "cartesian_positions_angstrom": [[7.025, 7.111, -16.478], [3.01, 7.111, -16.478], [2.945, 10.902, -16.433], [6.96, 10.902, -16.433], [2.967, 3.331, -16.431], [6.982, 3.331, -16.431], [4.914, 1.432, -16.408], [0.899, 1.432, -16.408], [4.989, 9.014, -16.405], [0.974, 9.014, -16.405], [5.034, 5.243, -16.357], [1.02, 5.243, -16.357], [3.021, 8.942, -14.47], [7.036, 8.942, -14.47], [4.988, 3.312, -14.459], [0.974, 3.312, -14.459], [2.862, 1.449, -14.328], [6.877, 1.449, -14.328], [4.974, 10.877, -14.339], [0.96, 10.877, -14.339], [5.069, 7.14, -14.313], [1.054, 7.14, -14.313], [7.086, 5.266, -14.313], [3.071, 5.266, -14.313], [2.144, 2.752, -12.08], [6.159, 2.752, -12.08], [8.036, 9.936, -12.107], [4.021, 9.936, -12.107], [5.93, 8.354, -12.058], [1.916, 8.354, -12.058], [0.006, 4.314, -12.072], [4.021, 4.314, -12.072], [1.936, 1.414, -10.05], [5.951, 1.414, -10.05], [6.103, 7.076, -10.005], [2.088, 7.076, -10.005], [3.94, 11.346, -10.052], [7.955, 11.346, -10.052], [0.081, 5.675, -10.012], [4.096, 5.675, -10.012], [2.003, 2.826, -8.022], [6.018, 2.826, -8.022], [6.03, 8.513, -8.008], [2.016, 8.513, -8.008], [4.015, 9.915, -8.054], [8.03, 9.915, -8.054], [8.033, 4.228, -8.036], [4.018, 4.228, -8.036], [8.029, 0.0, -6.022], [6.022, 7.089, -6.022], [8.029, 5.667, -6.022], [6.022, 1.422, -6.022], [4.015, 0.0, -6.022], [2.007, 7.089, -6.022], [4.015, 5.667, -6.022], [2.007, 1.422, -6.022], [6.022, 8.5, -4.015], [6.022, 2.833, -4.015], [2.007, 8.5, -4.015], [2.007, 2.833, -4.015], [8.029, 9.911, -4.015], [8.029, 4.245, -4.015], [4.015, 9.911, -4.015], [4.015, 4.245, -4.015], [8.029, 0.0, -2.007], [6.022, 7.089, -2.007], [8.029, 5.667, -2.007], [6.022, 1.422, -2.007], [4.015, 0.0, -2.007], [2.007, 7.089, -2.007], [4.015, 5.667, -2.007], [2.007, 1.422, -2.007], [6.022, 8.5, 0.0], [6.022, 2.833, 0.0], [2.007, 8.5, 0.0], [2.007, 2.833, 0.0], [8.029, 9.911, 0.0], [8.029, 4.245, 0.0], [4.015, 9.911, 0.0], [4.015, 4.245, 0.0], [8.029, 0.0, 2.007], [6.022, 7.089, 2.007], [8.029, 5.667, 2.007], [6.022, 1.422, 2.007], [4.015, 0.0, 2.007], [2.007, 7.089, 2.007], [4.015, 5.667, 2.007], [2.007, 1.422, 2.007], [6.022, 8.5, 4.015], [6.022, 2.833, 4.015], [2.007, 8.5, 4.015], [2.007, 2.833, 4.015], [8.029, 9.911, 4.015], [8.029, 4.245, 4.015], [4.015, 9.911, 4.015], [4.015, 4.245, 4.015], [8.029, 0.0, 6.022], [6.022, 7.089, 6.022], [8.029, 5.667, 6.022], [6.022, 1.422, 6.022], [4.015, 0.0, 6.022], [2.007, 7.089, 6.022], [4.015, 5.667, 6.022], [2.007, 1.422, 6.022], [4.013, 9.892, 8.035], [8.028, 9.892, 8.035], [8.025, 4.245, 8.05], [4.01, 4.245, 8.05], [6.025, 2.845, 8.008], [2.01, 2.845, 8.008], [6.013, 8.49, 8.023], [1.999, 8.49, 8.023], [0.068, 11.34, 10.01], [4.083, 11.34, 10.01], [7.952, 5.672, 10.05], [3.937, 5.672, 10.05], [6.091, 1.407, 10.004], [2.077, 1.407, 10.004], [1.931, 7.072, 10.05], [5.946, 7.072, 10.05], [4.007, 9.975, 12.067], [8.022, 9.975, 12.067], [5.915, 2.678, 12.058], [1.9, 2.678, 12.058], [8.02, 4.261, 12.108], [4.005, 4.261, 12.108], [2.131, 8.413, 12.077], [6.146, 8.413, 12.077], [3.056, 10.905, 14.306], [7.071, 10.905, 14.306], [5.056, 1.446, 14.306], [1.042, 1.446, 14.306], [4.971, 5.185, 14.336], [0.957, 5.185, 14.336], [6.868, 7.087, 14.319], [2.853, 7.087, 14.319], [0.958, 8.943, 14.45], [4.972, 8.943, 14.45], [7.025, 3.248, 14.462], [3.01, 3.248, 14.462], [5.025, 10.878, 16.352], [1.011, 10.878, 16.352], [0.968, 3.317, 16.398], [4.982, 3.317, 16.398], [0.894, 7.07, 16.403], [4.909, 7.07, 16.403], [6.973, 8.968, 16.423], [2.959, 8.968, 16.423], [6.955, 5.204, 16.429], [2.941, 5.204, 16.429], [7.017, 1.413, 16.471], [3.003, 1.413, 16.471], [4.96, 5.202, 18.56], [4.984, 1.418, 18.558], [4.97, 8.971, 18.546], [0.945, 5.202, 18.56], [0.969, 1.418, 18.558], [0.955, 8.971, 18.546], [6.966, 7.088, 18.564], [6.983, 3.316, 18.572], [6.994, 10.857, 18.553], [2.951, 7.088, 18.564], [2.968, 3.316, 18.572], [2.979, 10.857, 18.553], [4.973, 7.087, 20.686], [4.97, 3.312, 20.683], [4.976, 10.862, 20.672], [0.958, 7.087, 20.686], [0.955, 3.312, 20.683], [0.961, 10.862, 20.672], [2.97, 8.976, 20.68], [2.963, 5.203, 20.687], [2.967, 1.419, 20.675], [6.984, 8.976, 20.68], [6.977, 5.203, 20.687], [6.981, 1.419, 20.675], [2.975, 7.079, 22.805], [2.947, 3.306, 22.796], [2.967, 10.868, 22.785], [6.99, 7.079, 22.805], [6.961, 3.306, 22.796], [6.982, 10.868, 22.785], [4.984, 8.975, 22.799], [4.967, 5.194, 22.815], [4.959, 1.42, 22.798], [0.97, 8.975, 22.799], [0.952, 5.194, 22.815], [0.944, 1.42, 22.798]]}, "structure_relaxed_in_r2scan": {"lattice_angstrom": [[8.029, 0.0, 0.0], [0.0, 11.333, 0.0], [4.053, 1.831, 41.439]], "species": ["Al", "Al", "Al", "Al", "Al", "Al", "Nb", "Nb", "Nb", "Nb", "Nb", "Nb", "Al", "Al", "Al", "Al", "Al", "Al", "Al", "Al", "Al", "Al", "Al", "Al", "Al", "Al", "As", "As", "Al", "Al", "As", "As", "As", "As", "As", "As", "Ga", "Ga", "Ga", "Ga", "Al", "Al", "Al", "Al", "As", "As", "As", "As", "Ga", "As", "Ga", "As", "Ga", "As", "Ga", "As", "Al", "Al", "Al", "Al", "As", "As", "As", "As", "Ga", "As", "Ga", "As", "Ga", "As", "Ga", "As", "Al", "Al", "Al", "Al", "As", "As", "As", "As", "Ga", "As", "Ga", "As", "Ga", "As", "Ga", "As", "Al", "Al", "Al", "Al", "As", "As", "As", "As", "Ga", "As", "Ga", "As", "Ga", "As", "Ga", "As", "As", "As", "As", "As", "Al", "Al", "Al", "Al", "Ga", "Ga", "Ga", "Ga", "As", "As", "As", "As", "As", "As", "Al", "Al", "As", "As", "Al", "Al", "Al", "Al", "Al", "Al", "Al", "Al", "Al", "Al", "Al", "Al", "Al", "Al", "Nb", "Nb", "Nb", "Nb", "Nb", "Nb", "Al", "Al", "Al", "Al", "Al", "Al", "Al", "Al", "Al", "Al", "Al", "Al", "Al", "Al", "Al", "Al", "Al", "Al", "Al", "Al", "Al", "Al", "Al", "Al", "Nb", "Nb", "Nb", "Nb", "Nb", "Nb", "Al", "Al", "Al", "Al", "Al", "Al", "Al", "Al", "Al", "Al", "Al", "Al"], "cartesian_positions_angstrom": [[6.959, 7.186, -16.512], [2.944, 7.186, -16.512], [2.87, 10.948, -16.441], [6.884, 10.948, -16.441], [2.919, 3.401, -16.406], [6.933, 3.401, -16.406], [4.845, 1.494, -16.435], [0.83, 1.494, -16.435], [4.911, 9.06, -16.466], [0.896, 9.06, -16.466], [4.984, 5.318, -16.407], [0.97, 5.318, -16.407], [2.936, 9.046, -14.503], [6.95, 9.046, -14.503], [4.968, 3.392, -14.479], [0.953, 3.392, -14.479], [2.792, 1.45, -14.332], [6.806, 1.45, -14.333], [4.887, 10.905, -14.315], [0.872, 10.905, -14.315], [5.003, 7.23, -14.33], [0.988, 7.23, -14.33], [7.076, 5.331, -14.32], [3.062, 5.331, -14.32], [2.152, 2.663, -12.095], [6.167, 2.663, -12.095], [8.068, 9.917, -12.035], [4.053, 9.917, -12.035], [5.982, 8.387, -12.063], [1.967, 8.387, -12.063], [-0.019, 4.258, -12.106], [3.996, 4.258, -12.106], [1.974, 1.412, -10.006], [5.989, 1.412, -10.006], [6.154, 7.044, -10.033], [2.139, 7.044, -10.033], [3.988, 11.338, -10.026], [8.003, 11.338, -10.026], [0.141, 5.641, -10.036], [4.156, 5.641, -10.036], [2.029, 2.835, -8.02], [6.044, 2.835, -8.02], [6.046, 8.493, -8.037], [2.032, 8.493, -8.037], [4.03, 9.904, -8.031], [8.045, 9.904, -8.031], [8.057, 4.237, -8.026], [4.043, 4.237, -8.026], [8.029, 0.0, -6.022], [6.022, 7.089, -6.022], [8.029, 5.667, -6.022], [6.022, 1.422, -6.022], [4.015, 0.0, -6.022], [2.007, 7.089, -6.022], [4.015, 5.667, -6.022], [2.007, 1.422, -6.022], [6.022, 8.5, -4.015], [6.022, 2.833, -4.015], [2.007, 8.5, -4.015], [2.007, 2.833, -4.015], [8.029, 9.911, -4.015], [8.029, 4.245, -4.015], [4.015, 9.911, -4.015], [4.015, 4.245, -4.015], [8.029, 0.0, -2.007], [6.022, 7.089, -2.007], [8.029, 5.667, -2.007], [6.022, 1.422, -2.007], [4.015, 0.0, -2.007], [2.007, 7.089, -2.007], [4.015, 5.667, -2.007], [2.007, 1.422, -2.007], [6.022, 8.5, 0.0], [6.022, 2.833, 0.0], [2.007, 8.5, 0.0], [2.007, 2.833, 0.0], [8.029, 9.911, 0.0], [8.029, 4.245, 0.0], [4.015, 9.911, 0.0], [4.015, 4.245, 0.0], [8.029, 0.0, 2.007], [6.022, 7.089, 2.007], [8.029, 5.667, 2.007], [6.022, 1.422, 2.007], [4.015, 0.0, 2.007], [2.007, 7.089, 2.007], [4.015, 5.667, 2.007], [2.007, 1.422, 2.007], [6.022, 8.5, 4.015], [6.022, 2.833, 4.015], [2.007, 8.5, 4.015], [2.007, 2.833, 4.015], [8.029, 9.911, 4.015], [8.029, 4.245, 4.015], [4.015, 9.911, 4.015], [4.015, 4.245, 4.015], [8.029, 0.0, 6.022], [6.022, 7.089, 6.022], [8.029, 5.667, 6.022], [6.022, 1.422, 6.022], [4.015, 0.0, 6.022], [2.007, 7.089, 6.022], [4.015, 5.667, 6.022], [2.007, 1.422, 6.022], [4.043, 9.898, 8.022], [8.058, 9.898, 8.022], [8.045, 4.232, 8.028], [4.03, 4.232, 8.028], [6.046, 2.822, 8.036], [2.031, 2.822, 8.036], [6.045, 8.497, 8.019], [2.03, 8.497, 8.019], [0.139, 11.298, 10.031], [4.154, 11.298, 10.031], [8.007, 5.661, 10.024], [3.992, 5.661, 10.024], [6.153, 1.366, 10.026], [2.138, 1.366, 10.026], [1.978, 7.068, 10.001], [5.992, 7.068, 10.001], [4.005, 9.907, 12.099], [8.02, 9.907, 12.099], [5.985, 2.702, 12.057], [1.97, 2.702, 12.057], [8.072, 4.232, 12.028], [4.057, 4.232, 12.028], [2.164, 8.312, 12.089], [6.178, 8.312, 12.089], [3.079, 10.96, 14.312], [7.094, 10.96, 14.312], [5.022, 1.524, 14.319], [1.007, 1.524, 14.319], [4.906, 5.198, 14.304], [0.892, 5.198, 14.304], [6.824, 7.073, 14.317], [2.809, 7.073, 14.317], [0.97, 9.014, 14.472], [4.985, 9.014, 14.472], [6.972, 3.334, 14.492], [2.957, 3.334, 14.492], [5.008, 10.937, 16.392], [0.993, 10.937, 16.392], [0.92, 3.352, 16.456], [4.935, 3.352, 16.456], [0.852, 7.112, 16.422], [4.867, 7.112, 16.422], [6.954, 9.018, 16.397], [2.939, 9.018, 16.397], [6.907, 5.235, 16.43], [2.892, 5.235, 16.43], [6.984, 1.475, 16.497], [2.969, 1.475, 16.497], [4.931, 5.234, 18.568], [4.956, 1.459, 18.579], [4.945, 9.008, 18.552], [0.916, 5.234, 18.568], [0.941, 1.459, 18.579], [0.93, 9.008, 18.552], [6.94, 7.133, 18.586], [6.953, 3.349, 18.602], [6.964, 10.892, 18.585], [2.926, 7.133, 18.586], [2.938, 3.349, 18.602], [2.949, 10.892, 18.585], [4.945, 7.118, 20.707], [4.942, 3.345, 20.72], [4.946, 10.892, 20.708], [0.93, 7.118, 20.707], [0.927, 3.345, 20.72], [0.931, 10.892, 20.708], [2.94, 9.003, 20.698], [2.932, 5.238, 20.719], [2.935, 1.451, 20.718], [6.954, 9.003, 20.698], [6.947, 5.238, 20.719], [6.949, 1.451, 20.718], [2.956, 7.11, 22.838], [2.932, 3.35, 22.838], [2.946, 10.895, 22.825], [6.971, 7.11, 22.838], [6.946, 3.35, 22.838], [6.96, 10.895, 22.825], [4.964, 9.006, 22.847], [4.955, 5.232, 22.874], [4.938, 1.448, 22.855], [0.949, 9.006, 22.847], [0.94, 5.232, 22.874], [0.923, 1.448, 22.855]]}}, {"contact_face": "(110)", "contact_strains_percent": [4.5, -6.4], "area_angstrom2": 45.5, "formula": "Al46As30Ga12Nb10", "electron_barrier_eV": 1.15, "hole_barrier_eV": 0.59, "interface_energy_J_per_m2": 1.1, "k_mesh": [6, 4, 1], "largest_force_eV_per_angstrom": 0.048, "relaxation_settled": true, "thickest_mixed_layer_angstrom": 0.0, "contact_atoms": 42, "contact_atoms_over_3.6_angstrom_from_the_semiconductors": 32, "structure_from_the_learned_potential": {"lattice_angstrom": [[0.0, 5.667, 0.0], [-8.029, 0.0, 0.0], [-0.017, -0.004, 43.049]], "species": ["Al", "Nb", "Nb", "Al", "Al", "Al", "Al", "Al", "Nb", "Al", "Al", "As", "As", "As", "As", "Al", "Al", "Ga", "As", "As", "Ga", "Al", "Al", "As", "As", "Ga", "As", "Ga", "As", "Al", "Al", "As", "As", "Ga", "As", "Ga", "As", "Al", "Al", "As", "As", "Ga", "As", "Ga", "As", "Al", "Al", "As", "As", "Ga", "As", "Ga", "As", "As", "As", "Al", "Al", "Ga", "As", "As", "Ga", "Al", "Al", "As", "As", "As", "As", "Al", "Al", "Nb", "Al", "Al", "Al", "Al", "Al", "Nb", "Nb", "Al", "Al", "Al", "Al", "Al", "Nb", "Nb", "Al", "Al", "Al", "Al", "Al", "Al", "Nb", "Nb", "Al", "Al", "Al", "Al", "Al", "Al"], "cartesian_positions_angstrom": [[-4.009, 5.465, -17.442], [-4.011, 2.639, -17.416], [0.004, 5.44, -17.396], [0.004, 2.622, -17.327], [-1.993, 1.19, -16.115], [-6.025, 1.192, -16.115], [-1.998, 4.069, -16.059], [-6.022, 4.07, -16.058], [-4.011, 5.402, -14.724], [-4.014, 2.662, -14.592], [0.005, 5.585, -14.438], [-2.039, 1.197, -13.64], [-5.983, 1.195, -13.641], [-4.012, 4.312, -12.206], [0.002, 4.268, -12.21], [-2.014, 2.917, -11.916], [-6.01, 2.918, -11.919], [-8.024, 5.67, -10.13], [-6.023, 1.428, -9.993], [-1.994, 1.427, -9.992], [-4.01, 5.685, -10.084], [-2.002, 2.847, -8.004], [-6.026, 2.847, -8.004], [0.001, 4.262, -8.073], [-4.014, 4.252, -8.06], [-4.015, 0.0, -6.022], [-6.022, 1.422, -6.022], [0.0, 0.0, -6.022], [-2.007, 1.422, -6.022], [-6.022, 2.833, -4.015], [-2.007, 2.833, -4.015], [-4.015, 4.245, -4.015], [0.0, 4.245, -4.015], [-4.015, 0.0, -2.007], [-6.022, 1.422, -2.007], [0.0, 0.0, -2.007], [-2.007, 1.422, -2.007], [-6.022, 2.833, 0.0], [-2.007, 2.833, 0.0], [-4.015, 4.245, 0.0], [0.0, 4.245, 0.0], [-4.015, 0.0, 2.007], [-6.022, 1.422, 2.007], [0.0, 0.0, 2.007], [-2.007, 1.422, 2.007], [-6.022, 2.833, 4.015], [-2.007, 2.833, 4.015], [-4.015, 4.245, 4.015], [0.0, 4.245, 4.015], [-4.015, 0.0, 6.022], [-6.022, 1.422, 6.022], [0.0, 0.0, 6.022], [-2.007, 1.422, 6.022], [-0.003, 4.249, 8.058], [-4.018, 4.26, 8.072], [-6.02, 2.845, 8.005], [-2.017, 2.845, 8.005], [-0.005, 5.682, 10.081], [-6.019, 1.424, 9.993], [-2.018, 1.424, 9.993], [-4.019, 5.666, 10.13], [-2.003, 2.916, 11.918], [-6.041, 2.916, 11.919], [-4.022, 4.263, 12.212], [-0.007, 4.313, 12.205], [-1.981, 1.187, 13.634], [-6.071, 1.193, 13.64], [-4.027, 5.582, 14.435], [-0.017, 2.656, 14.593], [-0.014, 5.398, 14.727], [-2.024, 4.065, 16.055], [-6.032, 4.068, 16.058], [-2.028, 1.19, 16.113], [-6.025, 1.189, 16.115], [-4.029, 2.622, 17.324], [-4.027, 5.437, 17.395], [-0.013, 2.637, 17.418], [-0.013, 5.465, 17.441], [-6.028, 4.046, 18.784], [-2.022, 1.217, 18.81], [-6.031, 1.216, 18.81], [-2.025, 4.045, 18.784], [-0.012, 5.462, 20.171], [-4.027, 2.626, 20.146], [-4.023, 5.456, 20.144], [-0.009, 2.632, 20.157], [-6.033, 1.211, 21.523], [-2.019, 4.049, 21.522], [-6.034, 4.049, 21.523], [-2.02, 1.211, 21.523], [-0.013, 2.626, 22.901], [-4.027, 5.462, 22.875], [-4.024, 2.631, 22.894], [-0.009, 5.454, 22.904], [-6.039, 4.044, 24.262], [-2.015, 1.214, 24.235], [-6.038, 1.214, 24.236], [-2.014, 4.044, 24.262]]}, "structure_relaxed_in_r2scan": {"lattice_angstrom": [[0.0, 5.667, 0.0], [-8.029, 0.0, 0.0], [-0.016, 0.046, 43.006]], "species": ["Al", "Nb", "Nb", "Al", "Al", "Al", "Al", "Al", "Nb", "Al", "Al", "As", "As", "As", "As", "Al", "Al", "Ga", "As", "As", "Ga", "Al", "Al", "As", "As", "Ga", "As", "Ga", "As", "Al", "Al", "As", "As", "Ga", "As", "Ga", "As", "Al", "Al", "As", "As", "Ga", "As", "Ga", "As", "Al", "Al", "As", "As", "Ga", "As", "Ga", "As", "As", "As", "Al", "Al", "Ga", "As", "As", "Ga", "Al", "Al", "As", "As", "As", "As", "Al", "Al", "Nb", "Al", "Al", "Al", "Al", "Al", "Nb", "Nb", "Al", "Al", "Al", "Al", "Al", "Nb", "Nb", "Al", "Al", "Al", "Al", "Al", "Al", "Nb", "Nb", "Al", "Al", "Al", "Al", "Al", "Al"], "cartesian_positions_angstrom": [[-4.012, 5.394, -17.421], [-4.012, 2.556, -17.425], [0.003, 5.35, -17.353], [0.003, 2.538, -17.307], [-2.004, 1.129, -16.119], [-6.02, 1.13, -16.119], [-2.012, 4.008, -16.014], [-6.011, 4.008, -16.014], [-4.012, 5.436, -14.746], [-4.012, 2.678, -14.632], [0.003, 5.601, -14.456], [-2.032, 1.224, -13.653], [-5.992, 1.224, -13.653], [-4.012, 4.31, -12.199], [0.002, 4.304, -12.219], [-2.005, 2.934, -11.92], [-6.02, 2.934, -11.92], [-8.027, 5.687, -10.126], [-6.026, 1.441, -9.99], [-1.999, 1.441, -9.99], [-4.013, 5.695, -10.098], [-2.003, 2.856, -8.003], [-6.024, 2.856, -8.003], [0.001, 4.273, -8.072], [-4.014, 4.266, -8.061], [-4.015, 0.0, -6.022], [-6.022, 1.422, -6.022], [0.0, 0.0, -6.022], [-2.007, 1.422, -6.022], [-6.022, 2.833, -4.015], [-2.007, 2.833, -4.015], [-4.015, 4.245, -4.015], [0.0, 4.245, -4.015], [-4.015, 0.0, -2.007], [-6.022, 1.422, -2.007], [0.0, 0.0, -2.007], [-2.007, 1.422, -2.007], [-6.022, 2.833, 0.0], [-2.007, 2.833, 0.0], [-4.015, 4.245, 0.0], [0.0, 4.245, 0.0], [-4.015, 0.0, 2.007], [-6.022, 1.422, 2.007], [0.0, 0.0, 2.007], [-2.007, 1.422, 2.007], [-6.022, 2.833, 4.015], [-2.007, 2.833, 4.015], [-4.015, 4.245, 4.015], [0.0, 4.245, 4.015], [-4.015, 0.0, 6.022], [-6.022, 1.422, 6.022], [0.0, 0.0, 6.022], [-2.007, 1.422, 6.022], [-0.003, 4.27, 8.063], [-4.018, 4.276, 8.074], [-6.022, 2.858, 8.003], [-2.014, 2.858, 8.003], [-0.006, 5.702, 10.101], [-6.022, 1.449, 9.994], [-2.019, 1.449, 9.994], [-4.02, 5.694, 10.128], [-2.016, 2.946, 11.924], [-6.03, 2.946, 11.924], [-4.023, 4.316, 12.224], [-0.009, 4.322, 12.206], [-1.992, 1.241, 13.66], [-6.061, 1.241, 13.661], [-4.027, 5.619, 14.463], [-0.013, 2.701, 14.641], [-0.012, 5.46, 14.753], [-2.012, 4.037, 16.025], [-6.043, 4.037, 16.026], [-2.022, 1.159, 16.127], [-6.033, 1.159, 16.128], [-4.028, 2.571, 17.318], [-4.028, 5.382, 17.363], [-0.013, 2.589, 17.434], [-0.013, 5.426, 17.43], [-6.028, 4.006, 18.77], [-2.026, 1.17, 18.799], [-6.03, 1.17, 18.799], [-2.027, 4.006, 18.77], [-0.013, 5.428, 20.163], [-4.028, 2.587, 20.126], [-4.028, 5.416, 20.128], [-0.013, 2.596, 20.143], [-6.036, 1.17, 21.508], [-2.021, 4.018, 21.509], [-6.035, 4.018, 21.509], [-2.02, 1.17, 21.508], [-0.013, 2.592, 22.891], [-4.028, 5.433, 22.853], [-4.028, 2.601, 22.874], [-0.013, 5.421, 22.888], [-6.042, 4.015, 24.248], [-2.015, 1.179, 24.217], [-6.041, 1.179, 24.217], [-2.014, 4.015, 24.248]]}}], "notes_on_the_results": {"notes": ["the chemical potentials given are in the middle of the range that the two crystals allow; the search could add or remove atoms at those, as if from a reservoir, and the interface energy includes what that gained; had the two crystals been their only source, with pure elements left over, the same cells would give about 1.9 J/m², or less if those elements reacted in turn"]}, "run_times": ["structure search with the learned potential PET-MAD, 5 runs (98 to 188 atoms): 465 to 1,219 s each on 16 vCPUs (AMD EPYC, Intel Xeon).", "r²SCAN relaxation in our DFT code, 3 runs (98 to 188 atoms): 75 to 317 s each on 16 vCPUs (AMD EPYC, Intel Xeon).", "r²SCAN single point in our DFT code (188 atoms): 416 s on 60 vCPUs (AMD EPYC).", "r²SCAN single point in our DFT code, 2 runs (98 to 188 atoms): 103 to 125 s each on 16 vCPUs (AMD EPYC)."]}